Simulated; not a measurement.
{"subject": "A step of wet etching: the Si–Cl bond of Si(SiH₃)₃–Cl, attacked in water by water, helped by NH₃, with 3 further water molecules", "context": "The cluster is a free molecule that stands for one site of silicon after a halogen's etch, with no lattice to hold it. The etchant is met in ammonia and the SC-1 clean. Clusters and etchants are crossed systematically, so this needn't be a workable etch, and one step's rate isn't a film's etch rate.", "cluster_smiles": "[SiH3][Si:1]([SiH3])([SiH3])[Cl:2]", "etchant_smiles": "[OH2:3].N", "numbered_atoms": "1 is the centre, 2 leaves it, and 3 or an atom like it attacks. Protons on N, O, S and halogens are free to move, so the names are of the starting forms.", "total_charge": 0, "method": {"search": "A learned potential (OrbMol-v2), with a correction for the solvent that we fitted to DFT, searched at random for the complexes, intermediates and saddles, with protons passing directly or by way of the other molecules. It kept only paths on which the named etchant breaks the named bond, though a water may bind the centre too, and which leave the cluster's other bonds whole. So an attack by another of the molecules, on another bond or on a capping group may be faster. Most of that search ran on a quicker network that we taught to copy the potential, which then refined the lowest. All structures are closed shells, so no path by way of radicals, or of the solid's own electrons and holes, was searched.", "structures_and_vibrations": "B3LYP-D4 in PySCF, in a C-PCM continuum of water with SMD's radii (but at least 2 Å for metals), then converged the lowest candidates, followed each saddle downhill to both its ends by relaxations in short steps, and gave the vibrations, by differences of its forces. Its basis is def2-SVP on H to F, and def2-TZVP on heavier atoms without the main groups' f functions, with diffuse functions on N, chalcogens and halogens. Every structure, vibration and energy here is from DFT or beyond. ", "energies": "Final energies are single points by PySCF, in the def2-TZVPD basis with density fitting, in SMD's continuum of water at 25 °C, with SMD18's radii for Br and I and at least 2 Å for each metal. Elements past Kr have def2's scalar-relativistic core potentials, and there is no other relativity, no spin–orbit coupling and no counterpoise correction. The second continuum is C-PCM, with 1.2 times the van der Waals radii (1.32 Å for H, and at least 2.4 Å for metals) and no surface tensions. The values in a vacuum are on the same structures. There most ions with two or more negative charges don't bind their last electrons, which only the basis holds in. CCSD(T) is a composite estimate of its basis limit in a vacuum, with ωB97M-V's solvation energy added: Hartree–Fock in quadruple zeta, MP2's correlation extrapolated from triple and quadruple zeta (both by PySCF), and Psi4's DLPNO-CCSD(T) less its local MP2 in triple zeta, with its normal cut-offs, but for a tight one on pairs and looser ones on triples. The bases are jun-cc-pV(n+d)Z for H, B to F and Al to Cl, cc-pwCVnZ for the d block, and aug-cc-pwCVnZ less its highest diffuse shell for the heavier p block, with core potentials from Cu on. The d block's outer cores and the heavier p block's d shells are correlated, and other cores are frozen. On 14 small reactions of ours, the local approximation was 0.014 eV (0.6% of their mean size) from canonical CCSD(T) on average, and at most 0.04 eV (3%), and bound every complex a little too weakly.", "charges_and_bond_orders": "Charges, Wiberg's bond orders (both in intrinsic atomic orbitals) and frontier levels are ωB97M-V's in SMD. Atoms are numbered by their lines in that point's own structure, and angles are in degrees.", "free_energies": "A free energy adds to each method's energy the zero-point and thermal terms of a rigid rotor and harmonic oscillator, with Grimme's free-rotor entropy for soft modes, at 1 mol/L. Each state is the lowest arrangement that was found for it, with no symmetry number or entropy of conformers, so values are for one bond. Changes of conformer and of hydrogen bonds, the moves of protons away from an intermediate's centre or within the reactants' and products' complexes, and a metal's uptake of water are all taken to be fast.", "barriers_and_rates": "The barrier is the largest rise in free energy along the path, from the separate reactants, their complex, or any intermediate that is reached before that rise's top. B3LYP-D4, with estimated thermal terms, judges which minima off the path are so reached. But where such a minimum seemed deep enough to raise the barrier, and its way in lay within about 30 kJ/mol of that top, ωB97M-V at 25 °C settles it for all methods. Every method's barrier is along the path that is lowest by ωB97M-V, which needn't be its own lowest. Rates are Eyring's, with no tunnelling or recrossing. The continuum is that of pure water at 25 °C at every temperature, which is a rough stand-in for a hot or concentrated bath, and its own entropy is counted in the energy. Bringing molecules together costs a gas's entropy here, so a barrier from the separate reactants probably grows too fast with temperature, by roughly 15 kJ/mol in 100 K, and these rates give no reliable activation energy."}, "known_errors": "These calculations missed their check against measurements, in every method. On 31 measured rates of molecules in water, ωB97M-V's barriers are 13 kJ/mol (17%) off on average, which is over a hundredfold in rate. It orders 49 of 53 clearly different pairs of molecules' rates rightly, but its differences are about as far off as the measured ones are large. Against 19 etch rates of Si, Ge and their compounds, each taken as one site's barrier, it's 27 kJ/mol (30%) off, and orders only 16 of 21 clear pairs rightly, so it doesn't predict selectivities. Its 22 activation energies are 30 kJ/mol (51%) too low on average. No molecule tested an oxidation, fluoride's attack on Si, or any bond of Si or Ge but Si–O, and nothing tested HfO₂, ZrO₂, a low-k film or any III–V compound but AlN. Water's own path also runs in such a bath, so a barrier above water's doesn't mean that this etchant slows the step. In our own tests, three new searches in place of the one, with an earlier and less thorough way of following them up, moved 102 barriers by 4 kJ/mol (6%) on average, 13 of them by over 10, and by at most 26. Converging and vibrating the structures again in a triple-zeta basis on every atom moved 21 smaller cases' barriers by 1.2 kJ/mol (1.4%) on average, and by at most 4. The forces leave out the grid's response. Adding it, on a finer grid, moved 34 structures' free energies by 0.3 kJ/mol on average (0.4% of a typical barrier), and by at most 3.", "separate_reactants": {"about": "The zero of every level is the cluster alone at 1 mol/L, and the etchant together with its waters at 1 mol/L, each in the continuum.", "cluster": {"centre": "Si2", "centre's_charge": 0.22, "centre's_neighbours": [{"atoms": "Si2–Cl5", "group": "Cl, which leaves", "length_ang": 2.128, "bond_order": 0.82, "charge": -0.38, "hydrogen_bonds_accepted": 0}, {"atoms": "Si2–Si1", "group": "SiH₃", "length_ang": 2.348, "bond_order": 0.97, "charge": 0.42, "angle_from_the_leaving_atom": 107}, {"atoms": "Si2–Si3", "group": "SiH₃", "length_ang": 2.348, "bond_order": 0.97, "charge": 0.41, "angle_from_the_leaving_atom": 106}, {"atoms": "Si2–Si4", "group": "SiH₃", "length_ang": 2.348, "bond_order": 0.97, "charge": 0.42, "angle_from_the_leaving_atom": 107}], "highest_filled_eV": -9.617, "lowest_empty_eV": 0.582}, "etchant_with_its_waters": {"molecules": "NH₃ + 4 H₂O", "highest_filled_eV": -10.638, "imaginary_modes_counted_as_real_per_cm": ["34i"]}}, "mechanism": "associative: the centre takes a new group, and the bond breaks afterwards", "lowest_path_found": [{"point": "the reactants' complex", "molecules": "Si₄H₉Cl + NH₃ + 4 H₂O", "free_energy_at_25_C_kJ_per_mol": {"ωB97M-V": 23.1, "PBE0-D3(BJ)": 27.3, "r²SCAN-D4": 25.9, "LC-ωPBE-D3(BJ)": 25.4, "ωB97M-V in C-PCM": 25.4}, "energy_without_thermal_terms_by_ωB97M-V_kJ_per_mol": -38.7, "centre": "Si2", "centre's_charge": 0.24, "centre's_neighbours": [{"atoms": "Si2–Cl5", "group": "Cl, which leaves", "length_ang": 2.185, "bond_order": 0.72, "charge": -0.45, "hydrogen_bonds_accepted": 0}, {"atoms": "Si2–Si1", "group": "SiH₃", "length_ang": 2.348, "bond_order": 0.97, "charge": 0.42, "angle_from_the_leaving_atom": 102}, {"atoms": "Si2–Si3", "group": "SiH₃", "length_ang": 2.348, "bond_order": 0.97, "charge": 0.42, "angle_from_the_leaving_atom": 103}, {"atoms": "Si2–Si4", "group": "SiH₃", "length_ang": 2.345, "bond_order": 0.97, "charge": 0.43, "angle_from_the_leaving_atom": 103}], "imaginary_modes_counted_as_real_per_cm": ["16i"]}, {"point": "held point 1", "what": "No lower saddle was found for this part, in which Si2–O8 forms. In its place this is the structure relaxed with Si2–O8 held apart, from which DFT falls to the bonded side when it's let go.", "force_left_on_that_bond_eV_per_ang": 0.11, "free_energy_at_25_C_kJ_per_mol": {"ωB97M-V": 29.4, "PBE0-D3(BJ)": 32.1, "r²SCAN-D4": 31.1, "LC-ωPBE-D3(BJ)": 30.4, "ωB97M-V in C-PCM": 34.0}, "energy_without_thermal_terms_by_ωB97M-V_kJ_per_mol": -30.4, "centre": "Si2", "centre's_charge": 0.23, "centre's_neighbours": [{"atoms": "Si2–Cl5", "group": "Cl, which leaves", "length_ang": 2.145, "bond_order": 0.79, "charge": -0.39, "hydrogen_bonds_accepted": 0}, {"atoms": "Si2–Si1", "group": "SiH₃", "length_ang": 2.347, "bond_order": 0.97, "charge": 0.41, "angle_from_the_leaving_atom": 103}, {"atoms": "Si2–Si3", "group": "SiH₃", "length_ang": 2.354, "bond_order": 0.96, "charge": 0.43, "angle_from_the_leaving_atom": 106}, {"atoms": "Si2–Si4", "group": "SiH₃", "length_ang": 2.347, "bond_order": 0.97, "charge": 0.41, "angle_from_the_leaving_atom": 103}, {"atoms": "Si2–O8", "group": "OH₂", "length_ang": 3.366, "bond_order": 0, "charge": -0.84, "hydrogen_bonds_accepted": 0, "angle_from_the_leaving_atom": 171}]}, {"point": "intermediate 1", "what": "an adduct", "molecules": "Si₄H₁₁OCl + NH₃ + 3 H₂O", "free_energy_at_25_C_kJ_per_mol": {"ωB97M-V": 19.9, "PBE0-D3(BJ)": 21.7, "r²SCAN-D4": 19.2, "LC-ωPBE-D3(BJ)": 22.0, "ωB97M-V in C-PCM": 17.6}, "energy_without_thermal_terms_by_ωB97M-V_kJ_per_mol": -49.1, "centre": "Si2", "centre's_charge": 0.35, "centre's_neighbours": [{"atoms": "Si2–Cl5", "group": "Cl, which leaves", "length_ang": 2.611, "bond_order": 0.31, "charge": -0.67, "hydrogen_bonds_accepted": 0}, {"atoms": "Si2–Si1", "group": "SiH₃", "length_ang": 2.337, "bond_order": 0.98, "charge": 0.41, "angle_from_the_leaving_atom": 82}, {"atoms": "Si2–Si3", "group": "SiH₃", "length_ang": 2.337, "bond_order": 0.98, "charge": 0.42, "angle_from_the_leaving_atom": 82}, {"atoms": "Si2–Si4", "group": "SiH₃", "length_ang": 2.34, "bond_order": 0.97, "charge": 0.4, "angle_from_the_leaving_atom": 82}, {"atoms": "Si2–O8", "group": "OH₂", "length_ang": 1.875, "bond_order": 0.45, "charge": -0.73, "hydrogen_bonds_accepted": 0, "angle_from_the_leaving_atom": 178}]}, {"point": "saddle 1", "what": "Between the two ends of its descents, Si2–Cl5 breaks, H26 moves from O8 to O9 and H28 moves from O9 to N7.", "unstable_mode_per_cm": "832i", "that_mode_mostly_changes": ["O9–H26", "O8–H26", "N7–H28", "O9–H28"], "free_energy_at_25_C_kJ_per_mol": {"ωB97M-V": 17.3, "PBE0-D3(BJ)": 14.3, "r²SCAN-D4": 8.3, "LC-ωPBE-D3(BJ)": 15.6, "ωB97M-V in C-PCM": 14.0}, "energy_without_thermal_terms_by_ωB97M-V_kJ_per_mol": -39.6, "note": "By ωB97M-V, with the thermal terms, it lies under a neighbouring minimum, and so is no barrier from that side.", "centre": "Si2", "centre's_charge": 0.4, "centre's_neighbours": [{"atoms": "Si2–Cl5", "group": "Cl, which leaves", "length_ang": 2.802, "bond_order": 0.2, "charge": -0.73, "hydrogen_bonds_accepted": 0}, {"atoms": "Si2–Si1", "group": "SiH₃", "length_ang": 2.337, "bond_order": 0.98, "charge": 0.41, "angle_from_the_leaving_atom": 78}, {"atoms": "Si2–Si3", "group": "SiH₃", "length_ang": 2.338, "bond_order": 0.98, "charge": 0.41, "angle_from_the_leaving_atom": 78}, {"atoms": "Si2–Si4", "group": "SiH₃", "length_ang": 2.341, "bond_order": 0.97, "charge": 0.38, "angle_from_the_leaving_atom": 78}, {"atoms": "Si2–O8", "group": "OH₂", "length_ang": 1.785, "bond_order": 0.54, "charge": -0.79, "hydrogen_bonds_accepted": 0, "angle_from_the_leaving_atom": 178}], "other_changing_bonds": [{"atoms": "N7–H28", "length_ang": 1.433, "bond_order": 0.32}, {"atoms": "O8–H26", "length_ang": 1.176, "bond_order": 0.45}, {"atoms": "O9–H26", "length_ang": 1.242, "bond_order": 0.39}, {"atoms": "O9–H28", "length_ang": 1.112, "bond_order": 0.53}]}, {"point": "the products' complex", "molecules": "Si₄H₁₀O + Cl⁻ + NH₄⁺ + 3 H₂O", "free_energy_at_25_C_kJ_per_mol": {"ωB97M-V": -39.7, "PBE0-D3(BJ)": -43.2, "r²SCAN-D4": -47.8, "LC-ωPBE-D3(BJ)": -40.0, "ωB97M-V in C-PCM": -39.9}, "energy_without_thermal_terms_by_ωB97M-V_kJ_per_mol": -109.1, "centre": "Si2", "centre's_charge": 0.5, "centre's_neighbours": [{"atoms": "Si2–Cl5", "group": "Cl, which leaves", "length_ang": 4.048, "bond_order": 0, "charge": -0.73, "hydrogen_bonds_accepted": 3}, {"atoms": "Si2–Si1", "group": "SiH₃", "length_ang": 2.356, "bond_order": 0.96, "charge": 0.35}, {"atoms": "Si2–Si3", "group": "SiH₃", "length_ang": 2.353, "bond_order": 0.97, "charge": 0.36}, {"atoms": "Si2–Si4", "group": "SiH₃", "length_ang": 2.352, "bond_order": 0.96, "charge": 0.38}, {"atoms": "Si2–O6", "group": "OH", "length_ang": 1.678, "bond_order": 0.74, "charge": -0.88, "hydrogen_bonds_accepted": 1}]}], "barrier": {"at_25_C_kJ_per_mol": {"ωB97M-V": 29.4, "PBE0-D3(BJ)": 32.1, "r²SCAN-D4": 31.1, "LC-ωPBE-D3(BJ)": 30.4, "ωB97M-V in C-PCM": 34.0}, "range_over_the_methods_kJ_per_mol": 4.6, "that_range_as_percent_of_ωB97M-V's_barrier": 16, "by_ωB97M-V_it_runs": "from the separate reactants to held point 1", "its_parts_by_ωB97M-V_kJ_per_mol": {"energy_in_a_vacuum": -39.9, "the_continuum": 9.5, "zero_point_energy": 6.3, "thermal_enthalpy": 1.1, "minus_T_times_entropy": 52.4}, "the_same_rise_by_the_structures'_B3LYP-D4_kJ_per_mol": 38.7}, "rates": [{"celsius": 25, "barrier_by_ωB97M-V_kJ_per_mol": 29.4, "log10_of_the_rate_per_second_with_1_mol_per_L_of_etchant": {"ωB97M-V": 7.6, "PBE0-D3(BJ)": 7.2, "r²SCAN-D4": 7.4, "LC-ωPBE-D3(BJ)": 7.5, "ωB97M-V in C-PCM": 6.8}, "log10_of_the_dilute_rate_constant_from_the_separate_reactants_by_ωB97M-V_L_per_mol_s": 7.6}, {"celsius": 80, "barrier_by_ωB97M-V_kJ_per_mol": 39.5, "log10_of_the_rate_per_second_with_1_mol_per_L_of_etchant": {"ωB97M-V": 7.0, "PBE0-D3(BJ)": 6.6, "r²SCAN-D4": 6.8, "LC-ωPBE-D3(BJ)": 6.9, "ωB97M-V in C-PCM": 6.3}}], "net_reaction": {"about": "That bond's reaction with the neutral reagent, between separate molecules in the continuum with no explicit water, each at 1 mol/L but for water, which is pure. Against eight measured equilibria, ωB97M-V's net reactions are 28 kJ/mol (109%) too favourable for the four in which HF replaces a borate's OH, and 6 (47%) off on average for the rest.", "smiles": "O + [SiH3][Si]([SiH3])([SiH3])Cl >> Cl + O[Si]([SiH3])([SiH3])[SiH3]", "free_energy_at_25_C_kJ_per_mol": {"ωB97M-V": 22.1, "PBE0-D3(BJ)": 27.0, "r²SCAN-D4": 20.6, "LC-ωPBE-D3(BJ)": 23.1, "CCSD(T)": 24.1, "ωB97M-V in C-PCM": 15.8}, "energy_without_thermal_terms_by_ωB97M-V_kJ_per_mol": 36.6}, "starts_in_the_search": 11844, "doubts": ["Some of these results are doubtful; see the notes after them."], "series": ["Si–Cl, with H or SiH₃ on the centre, in which what changes is the number of SiH₃ groups on the centre", "Si(SiH₃)₃–Cl with each etchant"], "structures_ang": {"the separate cluster": ["Si 0.657 1.879 1.065", "Si -0.379 0.236 -0.254", "Si 1.070 -0.647 -1.876", "Si -1.388 -1.443 1.040", "Cl -1.948 1.209 -1.313", "H -0.328 2.460 2.014", "H 1.196 2.957 0.197", "H 1.770 1.257 1.828", "H 1.616 0.451 -2.715", "H 2.188 -1.349 -1.195", "H 0.336 -1.608 -2.739", "H -2.103 -2.399 0.157", "H -0.334 -2.166 1.799", "H -2.352 -0.836 1.992"], "the reactants' complex": ["Si 0.172 2.178 -1.970", "Si 0.424 2.155 0.364", "Si -1.518 1.572 1.548", "Si 2.420 1.227 1.172", "Cl 0.649 4.279 0.825", "O -2.507 -2.696 1.258", "N 1.868 -1.310 -2.132", "O 0.190 -0.399 -0.213", "O 0.138 -2.237 1.848", "O -2.255 -1.259 -1.067", "H 1.398 1.662 -2.633", "H -0.057 3.570 -2.441", "H -0.981 1.344 -2.394", "H -1.290 0.377 2.399", "H -2.626 1.277 0.602", "H -1.941 2.699 2.421", "H 3.202 0.620 0.064", "H 3.261 2.275 1.811", "H 2.138 0.179 2.186", "H -2.506 -2.212 0.394", "H -2.720 -3.615 1.035", "H 2.726 -0.755 -2.167", "H 1.439 -1.248 -3.058", "H 2.153 -2.284 -2.004", "H 0.834 -0.756 -0.913", "H 0.253 -1.025 0.549", "H 0.187 -1.784 2.703", "H -0.819 -2.459 1.730", "H -2.859 -0.501 -1.094", "H -1.374 -0.873 -0.825"], "held point 1": ["Si -1.565 -0.435 -2.471", "Si -0.218 1.367 -1.803", "Si -1.418 3.112 -0.775", "Si 1.773 0.817 -0.688", "Cl 0.491 2.147 -3.671", "O 0.169 1.574 3.066", "N 1.135 -2.893 -0.864", "O -1.636 0.551 1.139", "O -0.453 -1.992 1.152", "O 0.963 -1.050 3.299", "H -2.224 -1.102 -1.324", "H -0.732 -1.427 -3.202", "H -2.605 0.084 -3.398", "H -0.870 3.422 0.568", "H -2.860 2.780 -0.666", "H -1.283 4.328 -1.625", "H 2.539 2.072 -0.466", "H 1.528 0.160 0.615", "H 2.579 -0.084 -1.552", "H 0.868 2.083 2.630", "H 0.548 0.667 3.183", "H 2.116 -2.672 -0.679", "H 0.929 -2.537 -1.801", "H 1.073 -3.913 -0.923", "H -1.049 0.997 1.786", "H -1.260 -0.354 1.073", "H -1.058 -2.720 1.359", "H 0.120 -2.322 0.382", "H 1.905 -1.212 3.135", "H 0.495 -1.448 2.521"], "intermediate 1": ["Si -1.689 -0.414 -2.303", "Si -0.507 1.104 -0.977", "Si -1.387 3.249 -0.681", "Si 1.809 0.834 -0.790", "Cl 0.159 2.079 -3.306", "O 0.043 1.473 2.768", "N 1.197 -2.920 -0.856", "O -1.041 0.416 0.683", "O -0.343 -2.011 1.124", "O 1.010 -1.003 3.328", "H -2.424 -1.408 -1.469", "H -0.760 -1.169 -3.183", "H -2.687 0.292 -3.146", "H -2.007 3.398 0.668", "H -2.440 3.525 -1.692", "H -0.322 4.277 -0.802", "H 2.500 2.148 -0.860", "H 2.178 0.203 0.511", "H 2.333 -0.038 -1.872", "H 0.452 0.627 3.092", "H -0.572 1.751 3.464", "H 2.180 -2.691 -0.686", "H 0.963 -2.537 -1.776", "H 1.145 -3.938 -0.941", "H -0.684 0.900 1.508", "H -0.829 -0.575 0.840", "H -1.058 -2.652 1.264", "H 0.233 -2.377 0.354", "H 1.964 -1.090 3.178", "H 0.586 -1.454 2.559"], "saddle 1": ["Si -1.675 -0.365 -2.358", "Si -0.536 1.057 -0.894", "Si -1.377 3.229 -0.682", "Si 1.798 0.877 -0.902", "Cl 0.118 2.160 -3.385", "O 0.032 1.434 2.815", "N 1.156 -2.896 -0.713", "O -0.993 0.332 0.672", "O -0.354 -1.958 1.108", "O 1.026 -1.048 3.388", "H -2.410 -1.413 -1.587", "H -0.738 -1.075 -3.265", "H -2.681 0.367 -3.168", "H -1.992 3.410 0.668", "H -2.438 3.507 -1.684", "H -0.305 4.248 -0.812", "H 2.463 2.202 -0.993", "H 2.261 0.244 0.371", "H 2.286 0.015 -2.009", "H 0.444 0.594 3.144", "H -0.599 1.700 3.502", "H 2.133 -2.656 -0.525", "H 0.936 -2.545 -1.650", "H 1.101 -3.917 -0.756", "H -0.677 0.823 1.496", "H -0.721 -0.797 0.862", "H -1.126 -2.538 1.209", "H 0.286 -2.374 0.300", "H 1.979 -1.129 3.232", "H 0.603 -1.486 2.617"], "the products' complex": ["Si 0.760 -0.858 2.380", "Si -1.192 -0.058 1.331", "Si -2.475 -1.906 0.640", "Si -2.422 1.189 2.900", "Cl -1.296 -0.241 -2.711", "O -0.805 0.957 0.052", "N 1.062 1.890 -3.167", "O 1.740 1.961 -0.468", "O 1.068 -2.003 -1.589", "O 3.123 -0.399 -0.726", "H 1.714 0.251 2.646", "H 0.383 -1.476 3.681", "H 1.452 -1.887 1.560", "H -2.898 -2.636 1.868", "H -3.694 -1.491 -0.100", "H -1.688 -2.842 -0.205", "H -2.738 0.337 4.078", "H -1.646 2.369 3.368", "H -3.699 1.676 2.312", "H -0.985 0.609 -0.861", "H 0.683 -2.506 -0.855", "H 0.746 2.788 -3.547", "H 1.833 1.532 -3.742", "H 0.273 1.206 -3.176", "H 0.850 1.664 -0.173", "H 1.382 2.007 -2.167", "H 2.391 -1.004 -1.005", "H 0.317 -1.473 -1.945", "H 3.477 -0.788 0.087", "H 2.282 1.135 -0.468"]}, "notes_on_the_results": {"doubts": ["The highest point of the climb is held point 1, and no saddle, so the barrier is only a rough one."]}, "run_times": ["search by a learned potential (OrbMol-v2) plus a model of solvation (30 atoms): 693 s on 32 vCPUs (Intel Xeon).", "convergence of saddles, with the descents to their ends, by B3LYP-D4 in C-PCM water, in PySCF, 3 runs (30 atoms): 501 to 887 s each on 16 vCPUs (AMD EPYC, Intel Xeon).", "relaxation of the lowest candidates by B3LYP-D4 in C-PCM water, in PySCF, 4 runs (30 atoms): 45 to 576 s each on 16 vCPUs (AMD EPYC).", "vibrations by B3LYP-D4 in C-PCM water, in PySCF, 5 runs (30 atoms): 639 to 860 s each on 32 vCPUs (AMD EPYC, Intel Xeon).", "search by a learned potential (OrbMol-v2) plus a model of solvation, 3 runs (14 to 16 atoms): 21 to 433 s each on 16 vCPUs (AMD EPYC).", "relaxation of the lowest candidates by B3LYP-D4 in C-PCM water, in PySCF, 5 runs (2 to 16 atoms): 16 to 155 s each on 4 vCPUs (AMD EPYC).", "vibrations by B3LYP-D4 in C-PCM water, in PySCF, 2 runs (14 to 15 atoms): 125 to 177 s each on 16 vCPUs (AMD EPYC).", "vibrations by B3LYP-D4 in C-PCM water, in PySCF, 3 runs (2 to 16 atoms): 7 to 267 s each on 4 vCPUs (AMD EPYC).", "search by a learned potential (OrbMol-v2) plus a model of solvation, 2 runs (2 to 3 atoms): 9 to 10 s each on 4 vCPUs (AMD EPYC).", "def2-TZVPD single points in PySCF, in four functionals in SMD water, and in ωB97M-V also in C-PCM and a vacuum, 10 runs (2 to 30 atoms): 9 to 1,627 s each on 4 vCPUs (AMD EPYC, Intel Xeon)."]}